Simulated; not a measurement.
{"material": "Ag(001) on Nb₂O₅(111) (B-type pentoxide structure)", "family": "metal films on oxides and halides", "design": {"metal": "Ag(001)", "substrate": "Nb2O5(111)"}, "interface": "Ag(001) on Nb₂O₅(111) (B-type pentoxide structure)", "metal_structure": "fcc", "model": "A clean film on a clean face, at 0 K. It is strained to a common cell with at least six of its atoms to a layer, and never to a smaller one or a multiple of that, even where the two lattices match, so it usually meets the face at many different sites. The work of adhesion is the work to part them, or twice the metal's surface energy if that is less. The contact angle follows from it by the Young–Dupré equation.", "method": "r²SCAN+rVV10 with PAW at 450 eV, in the DFT code. The learned potential PET-MAD searched for the face's reconstruction and the film's placing, and DFT relaxed the lowest that it found, with the ceramic's lower half held and the film's outer layers rigid. There is no dipole correction. Each material's crystal and surface energy, and an insulator's band edges, were calculated once beforehand, and aren't among this design's timed runs.", "check_against_measurements": {"summary": "The work of adhesion was compared with published wetting, mostly read at second hand (Harding 1970, Ogino 1973, Li 1992, Gladkikh 2015, and others). Nearly all is of liquid drops, whose works were divided by 0.78, the median ratio of the liquids' measured tensions to the calculated surface energies. On 46 pairs, changes were 0.73 J/m² off, against 0.84 for predicting none, but changes of substrate alone were no better than predicting none, and Fe, Co and Ni on silica came out about 1 J/m² too low. So the least change is supported only for a change of metal. A single contact angle, fitted to all pairs, does better, at 0.60. Pairs that reacted in the laboratory were left out, though some are allowed here, such as Ti on MgO. The angle was not scored, and the height and the barrier are unchecked. Three pairs that were found later, on Y₂O₃ and BaTiO₃, were missed by 0.4 to 0.6 J/m², and leave those figures nearly as they are. Only 16 of the listed crystals were compared, so the rest are unchecked, as are films of Sb, Bi and compounds.", "properties": {"work of adhesion": {"bar": "missed, with an error in a change of 0.73 J/m² where at most 0.45 was allowed, and 73% of signs right where 80% were needed", "least_change_taken_as_resolved": "0.8 J/m²"}}, "failed": {"a work of adhesion's change between two substrates": "an error in a change of 0.68 J/m², against a bar of 0.45 and 0.60 for predicting no change"}}, "warnings": ["A barrier below about 1 eV may be no barrier at all, since r²SCAN's Fermi level stops near its own conduction edge, which lies up to 0.8 eV below HSE06's.", "There is no Hubbard U, and no spin unless the metal is a magnet, so electrons that pass to the oxide's cations are poorly described."], "work_of_adhesion_J_per_m2": 0.73, "work_to_part_J_per_m2": 0.73, "work_to_part_before_sides_relax_J_per_m2": 0.95, "work_to_part_by_PET_MAD_J_per_m2": 0.48, "contact_angle_degrees": 116, "metal_surface_energy_J_per_m2": 1.29, "ceramic_surface_energy_mean_of_both_faces_J_per_m2": 0.99, "first_layer_above_highest_ceramic_atom_angstrom": 1.97, "first_layer_to_nearest_ceramic_atom": {"Ag–O": {"least_angstrom": 2.27, "mean_angstrom": 2.62}, "Ag–Nb": {"least_angstrom": 2.88, "mean_angstrom": 3.48}}, "in_the_top_angstrom_of_a_cell_of_the_bare_face": "5 O and 2 Nb", "area_angstrom2": 100.8, "film_principal_strains": [0.0643, -0.0499], "angle_as_laid_between_film_shortest_in_plane_bond_and_face_shortest_repeat_degrees": 23.8, "k_mesh": [4, 2, 1], "electron_barrier_with_HSE06_edges_eV": 0.51, "ceramic_HSE06_gap_on_its_mesh_eV": 4.18, "barrier_range_over_the_middle_atoms_eV": 0.33, "barrier_definition": "The bulk's HSE06 conduction edge, lined up on the electrostatic potential at the slab's middle atoms, less the slab's r²SCAN+rVV10 Fermi level. The range is the span of those atoms' line-ups. That span is between single sites of a thin, relaxed slab, and isn't the mean's error. In 173 test designs the innermost atoms alone moved the mean by at most about 0.25 eV.", "bulk_HSE06_and_r2SCAN_edges_seconds_on_16_CPUs": 34, "crystals": ["Nb₂O₅ is indexed in C2/c, with a = 12.775 Å, b = 4.868 Å, c = 5.549 Å, β = 105.1°, as DFT relaxed it. It started from the Crystallography Open Database's entry 1528678, which PET-MAD relaxed first."], "structure_relaxed_by_PET_MAD": {"cell_angstrom": [[6.835, 0.0, 0.0], [-0.772, 14.743, 0.0], [0.0, 0.0, 28.628]], "elements": ["O", "O", "O", "O", "O", "O", "O", "O", "Nb", "Nb", "Nb", "Nb", "O", "O", "O", "O", "Nb", "Nb", "Nb", "Nb", "O", "O", "O", "O", "O", "O", "O", "O", "O", "O", "O", "O", "O", "O", "O", "O", "Nb", "Nb", "Nb", "Nb", "O", "O", "O", "O", "Nb", "Nb", "Nb", "Nb", "O", "O", "O", "O", "O", "O", "O", "O", "O", "O", "O", "O", "O", "O", "O", "O", "Nb", "Nb", "Nb", "Nb", "O", "O", "O", "O", "Nb", "Nb", "Nb", "Nb", "O", "O", "O", "O", "O", "O", "O", "O", "Ag", "Ag", "Ag", "Ag", "Ag", "Ag", "Ag", "Ag", "Ag", "Ag", "Ag", "Ag", "Ag", "Ag", "Ag", "Ag", "Ag", "Ag", "Ag", "Ag", "Ag", "Ag", "Ag", "Ag", "Ag", "Ag", "Ag", "Ag", "Ag", "Ag", "Ag", "Ag", "Ag", "Ag", "Ag", "Ag", "Ag", "Ag", "Ag", "Ag", "Ag", "Ag", "Ag", "Ag", "Ag", "Ag", "Ag", "Ag"], "positions_angstrom": [[2.577, 1.034, 5.5], [2.191, 8.405, 5.5], [-0.389, 14.46, 5.932], [-0.003, 7.089, 5.932], [0.567, 2.934, 6.226], [0.181, 10.305, 6.226], [4.447, 2.813, 6.386], [4.061, 10.184, 6.386], [2.459, 2.632, 6.434], [2.073, 10.003, 6.434], [2.106, 6.618, 6.453], [1.72, 13.99, 6.453], [2.406, 4.895, 5.97], [2.02, 12.266, 5.97], [5.759, 5.018, 7.196], [5.373, 12.39, 7.196], [5.933, 3.211, 7.415], [5.547, 10.582, 7.415], [5.808, 6.946, 7.417], [5.422, 14.318, 7.417], [3.912, 7.046, 7.075], [3.526, 14.417, 7.075], [1.11, 6.429, 7.998], [0.724, 13.801, 7.998], [2.33, 2.026, 8.12], [1.944, 9.398, 8.12], [6.578, 1.318, 8.31], [6.192, 8.69, 8.31], [0.539, 3.811, 9.027], [0.153, 11.182, 9.027], [4.784, 3.158, 9.089], [4.398, 10.53, 9.089], [5.743, 6.174, 9.51], [5.357, 13.545, 9.51], [2.858, 5.498, 9.834], [2.472, 12.87, 9.834], [0.945, 5.501, 9.843], [0.559, 12.872, 9.843], [1.108, 1.869, 9.9], [0.722, 9.241, 9.9], [1.449, 0.139, 10.266], [1.063, 7.511, 10.266], [4.326, 0.739, 10.394], [3.94, 8.11, 10.394], [4.306, 6.37, 10.729], [3.92, 13.74, 10.735], [4.467, 2.745, 10.785], [4.082, 10.118, 10.775], [2.542, 2.72, 10.836], [2.158, 10.11, 10.846], [6.454, 2.127, 11.143], [6.068, 9.492, 11.112], [0.545, 5.071, 11.617], [0.18, 12.446, 11.609], [4.812, 4.438, 11.707], [4.462, 11.797, 11.684], [5.571, 6.931, 12.358], [5.187, 14.288, 12.373], [2.96, 6.277, 12.435], [2.59, 13.518, 12.442], [4.36, 1.81, 12.906], [4.029, 9.208, 12.858], [1.459, 1.269, 13.228], [1.103, 8.608, 12.958], [6.327, 1.254, 13.254], [6.003, 8.623, 13.217], [6.241, 5.021, 13.244], [5.878, 12.362, 13.227], [6.418, 3.261, 13.692], [6.121, 10.594, 13.611], [2.658, 3.716, 14.141], [2.254, 10.918, 14.485], [2.937, 1.848, 14.107], [2.534, 9.158, 13.936], [2.817, 5.694, 14.088], [2.459, 13.034, 14.125], [0.818, 5.728, 14.32], [0.468, 13.005, 14.334], [4.696, 5.444, 14.465], [4.335, 12.624, 14.442], [6.136, 0.78, 14.942], [5.959, 8.204, 14.945], [2.526, 14.787, 14.918], [2.812, 7.583, 14.961], [7.118, 6.938, 16.87], [4.375, 5.735, 16.991], [8.396, 4.487, 16.989], [5.949, 9.483, 16.935], [10.03, 8.278, 17.119], [7.297, 13.111, 16.933], [4.578, 11.889, 16.893], [8.69, 10.707, 16.98], [6.331, 15.706, 16.967], [3.47, 14.448, 17.038], [4.86, 18.037, 16.953], [9.002, 16.898, 17.034], [9.167, 6.366, 18.981], [6.429, 5.163, 18.99], [3.665, 3.954, 19.048], [7.92, 8.828, 18.978], [5.181, 7.618, 19.015], [9.448, 12.549, 18.976], [6.66, 11.293, 18.982], [3.926, 10.111, 19.016], [8.173, 14.97, 18.992], [5.4, 13.757, 18.98], [6.922, 17.441, 19.054], [4.179, 16.233, 19.05], [7.187, 7.002, 21.09], [4.403, 5.774, 21.09], [8.455, 4.545, 21.09], [5.919, 9.459, 21.09], [9.971, 8.231, 21.09], [7.435, 13.145, 21.09], [4.651, 11.916, 21.09], [8.703, 10.688, 21.09], [6.167, 15.602, 21.09], [3.383, 14.373, 21.09], [4.899, 18.059, 21.09], [8.951, 16.83, 21.09], [9.213, 6.388, 23.128], [6.429, 5.159, 23.128], [3.645, 3.931, 23.128], [7.945, 8.845, 23.128], [5.161, 7.616, 23.128], [9.461, 12.53, 23.128], [6.677, 11.302, 23.128], [3.893, 10.073, 23.128], [8.193, 14.988, 23.128], [5.409, 13.759, 23.128], [6.925, 17.445, 23.128], [4.141, 16.216, 23.128]]}, "structure_relaxed_by_DFT": {"cell_angstrom": [[6.835, 0.0, 0.0], [-0.772, 14.743, 0.0], [0.0, 0.0, 28.628]], "elements": ["O", "O", "O", "O", "O", "O", "O", "O", "Nb", "Nb", "Nb", "Nb", "O", "O", "O", "O", "Nb", "Nb", "Nb", "Nb", "O", "O", "O", "O", "O", "O", "O", "O", "O", "O", "O", "O", "O", "O", "O", "O", "Nb", "Nb", "Nb", "Nb", "O", "O", "O", "O", "Nb", "Nb", "Nb", "Nb", "O", "O", "O", "O", "O", "O", "O", "O", "O", "O", "O", "O", "O", "O", "O", "O", "Nb", "Nb", "Nb", "Nb", "O", "O", "O", "O", "Nb", "Nb", "Nb", "Nb", "O", "O", "O", "O", "O", "O", "O", "O", "Ag", "Ag", "Ag", "Ag", "Ag", "Ag", "Ag", "Ag", "Ag", "Ag", "Ag", "Ag", "Ag", "Ag", "Ag", "Ag", "Ag", "Ag", "Ag", "Ag", "Ag", "Ag", "Ag", "Ag", "Ag", "Ag", "Ag", "Ag", "Ag", "Ag", "Ag", "Ag", "Ag", "Ag", "Ag", "Ag", "Ag", "Ag", "Ag", "Ag", "Ag", "Ag", "Ag", "Ag", "Ag", "Ag", "Ag", "Ag"], "positions_angstrom": [[2.577, 1.034, 5.5], [2.191, 8.405, 5.5], [-0.389, 14.46, 5.932], [-0.003, 7.089, 5.932], [0.567, 2.934, 6.226], [0.181, 10.305, 6.226], [4.447, 2.813, 6.386], [4.061, 10.184, 6.386], [2.459, 2.632, 6.434], [2.073, 10.003, 6.434], [2.106, 6.618, 6.453], [1.72, 13.99, 6.453], [2.406, 4.895, 5.97], [2.02, 12.266, 5.97], [5.759, 5.018, 7.196], [5.373, 12.39, 7.196], [5.933, 3.211, 7.415], [5.547, 10.582, 7.415], [5.808, 6.946, 7.417], [5.422, 14.318, 7.417], [3.912, 7.046, 7.075], [3.526, 14.417, 7.075], [1.11, 6.429, 7.998], [0.724, 13.801, 7.998], [2.33, 2.026, 8.12], [1.944, 9.398, 8.12], [6.578, 1.318, 8.31], [6.192, 8.69, 8.31], [0.539, 3.811, 9.027], [0.153, 11.182, 9.027], [4.784, 3.158, 9.089], [4.398, 10.53, 9.089], [5.743, 6.174, 9.51], [5.357, 13.545, 9.51], [2.858, 5.498, 9.834], [2.472, 12.87, 9.834], [0.945, 5.501, 9.843], [0.559, 12.872, 9.843], [1.108, 1.869, 9.9], [0.722, 9.241, 9.9], [1.449, 0.139, 10.266], [1.063, 7.511, 10.266], [4.326, 0.739, 10.394], [3.94, 8.11, 10.394], [4.299, 6.379, 10.751], [3.914, 13.75, 10.754], [4.463, 2.751, 10.802], [4.079, 10.121, 10.798], [2.538, 2.727, 10.828], [2.154, 10.102, 10.831], [6.46, 2.134, 11.099], [6.074, 9.501, 11.092], [0.549, 5.075, 11.584], [0.176, 12.447, 11.585], [4.834, 4.431, 11.668], [4.462, 11.795, 11.66], [5.577, 6.928, 12.327], [5.189, 14.285, 12.329], [2.97, 6.252, 12.367], [2.591, 13.57, 12.376], [4.396, 1.863, 12.846], [4.027, 9.242, 12.858], [1.441, 1.27, 13.199], [1.089, 8.658, 13.112], [6.335, 1.252, 13.246], [5.987, 8.622, 13.235], [6.229, 5.016, 13.25], [5.86, 12.379, 13.244], [6.457, 3.256, 13.667], [6.109, 10.614, 13.629], [2.616, 3.724, 14.124], [2.236, 11.055, 14.294], [2.944, 1.875, 14.063], [2.567, 9.222, 14.042], [2.804, 5.699, 14.047], [2.438, 13.073, 14.074], [0.804, 5.752, 14.264], [0.435, 13.094, 14.282], [4.706, 5.39, 14.408], [4.339, 12.69, 14.406], [6.046, 0.771, 14.905], [5.795, 8.161, 14.923], [2.511, 14.816, 14.862], [2.865, 7.482, 14.866], [7.157, 7.01, 16.832], [4.388, 5.774, 16.905], [8.415, 4.546, 16.898], [5.967, 9.549, 16.864], [10.044, 8.338, 16.974], [7.374, 13.126, 16.869], [4.606, 11.946, 16.826], [8.716, 10.706, 16.829], [6.322, 15.7, 16.906], [3.438, 14.451, 16.977], [4.878, 18.066, 16.875], [9.003, 16.933, 16.93], [9.204, 6.423, 18.862], [6.439, 5.199, 18.873], [3.668, 3.986, 18.929], [7.945, 8.878, 18.875], [5.19, 7.654, 18.894], [9.448, 12.564, 18.866], [6.678, 11.334, 18.878], [3.939, 10.139, 18.9], [8.194, 15.016, 18.895], [5.42, 13.796, 18.871], [6.93, 17.484, 18.926], [4.182, 16.266, 18.932], [7.2, 7.041, 20.927], [4.416, 5.813, 20.927], [8.468, 4.584, 20.927], [5.932, 9.498, 20.927], [9.984, 8.27, 20.927], [7.448, 13.184, 20.927], [4.664, 11.956, 20.927], [8.716, 10.727, 20.927], [6.18, 15.641, 20.927], [3.397, 14.413, 20.927], [4.912, 18.098, 20.927], [8.964, 16.87, 20.927], [9.226, 6.427, 22.965], [6.442, 5.199, 22.965], [3.659, 3.97, 22.965], [7.958, 8.884, 22.965], [5.174, 7.656, 22.965], [9.474, 12.57, 22.965], [6.69, 11.341, 22.965], [3.907, 10.113, 22.965], [8.206, 15.027, 22.965], [5.422, 13.798, 22.965], [6.938, 17.484, 22.965], [4.155, 16.256, 22.965]]}, "run_times": ["search of a film's placings with PET-MAD (132 atoms): 135 s on 16 vCPUs (AMD EPYC).", "r²SCAN+rVV10 relaxation of a slab, 5 runs (48 to 132 atoms): 71 to 683 s each on 16 vCPUs (AMD EPYC).", "r²SCAN+rVV10 levels of a slab (132 atoms): 141 s on 16 vCPUs (AMD EPYC)."]}